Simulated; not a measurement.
{"material": "amorphous Zr₉₃Al₇ oxide", "family": "amorphous high-κ oxides", "design": {"base": "Zr", "second": "Al", "second_percent": 7, "third": null, "third_percent": 0, "fourth": null, "fourth_percent": 0, "nitrogen": 0}, "nominal_atomic_percent": {"Al": 2.36, "O": 66.27, "Zr": 31.37}, "method": "One cell of this glass, which learned potentials quenched from the melt and DFT then relaxed. One cell's values scatter about the glass's. Springs kept the hot anions from pairing. So fast a quench leaves more disorder than a real glass has, and the composition may really crystallise or unmix. VASP then calculated the cells in r²SCAN+rVV10 at one k-point, without spin. A cell counts as relaxed if no force is over 0.15 eV/Å. A learned potential proposes how the ions follow a strain or a field, and directions in which it slides are pinned. That can leave one cell's modulus a fifth too high. The moduli are Voigt's averages, an upper bound. Neighbours are counted within 1.32 times the cation's usual distance to its three nearest anions, and their means are over the cations. The mean bond length averages each kind of bond's median. The formation energy is from the elements' crystals and molecules, whose runs had their own cutoff and k-meshes, with no correction. The electrons' responses are plain r²SCAN's. The spectrum is of independent electrons on a finer mesh, with the empty bands raised by HSE06's shift. Tauc's line is fitted where α is 30,000 to 200,000 per cm, and no gap is given where it ends well below the cells' lowest transitions. The index is at 633 nm, from ε∞ in a finite field, with that spectrum's dispersion.", "check_against_measurements": {"summary": "Against measurements on dense films and bulk glasses of oxides and oxynitrides, this method's mean error, and its root-mean-square error in a change, were: density 1% low and 5% (45 cases); Young's modulus 18% low and 21% (29 cases); index 1% high and 3% (34 cases); dielectric constant κ 3% low and 37% (76 cases); Tauc gap 13% low and 23% (31 cases, and 1 with no value). Over amorphous materials of all sorts, they were 1% high and 2% for 50 bond lengths, and 1% high and 13% for 53 coordination numbers. No formation energy or thermal conductivity was compared.", "properties": {"density": {"bar": "met", "least_change_taken_as_resolved": "12%"}, "Young's modulus": {"bar": "missed, with an error in a change of 21% (23% among films), against a bar of 11% and 64% for predicting no change", "least_change_taken_as_resolved": "26%"}, "refractive index": {"bar": "missed, with an error in a change of 4.1% among films, against a bar of 3.5% and 19% for predicting no change", "least_change_taken_as_resolved": "7%"}, "dielectric constant κ": {"bar": "missed, with an error in a change of 37% (45% among films), against a bar of 15% and 90% for predicting no change", "least_change_taken_as_resolved": "57%"}, "Tauc gap": {"bar": "missed, with an error in a change of 23%, against a bar of 9% and 39% for predicting no change", "least_change_taken_as_resolved": "26%"}, "mean bond length": {"bar": "missed, with an error in a change of 2.7% among films, against a bar of 2% and 22% for predicting no change", "least_change_taken_as_resolved": "4%"}, "mean coordination number": {"bar": "missed, with an error in a change of 13% (15% among films), against a bar of 10% and 69% for predicting no change", "least_change_taken_as_resolved": "17%"}}}, "known_limit": "In the comparison with measurements, five of nine films with much La or Zr had a calculated κ of 1.6 to 1.8 times the measured one, though two of LaLuO₃ had a third too little. So a rise in κ that comes from adding either may not be real.", "atoms_in_the_cell": {"Al": 2, "O": 67, "Zr": 32}, "density_g_per_cm3": 5.486, "youngs_modulus_gpa": 144.536, "mean_coordination": 6.5, "mean_bond_length_angstrom": 2.114, "formation_energy_ev_per_atom": -3.643, "static_dielectric_constant": 23.698, "refractive_index": 2.191, "tauc_gap_ev": 4.932, "bulk_modulus_gpa": 123.147, "shear_modulus_gpa": 55.404, "electronic_dielectric_constant": 4.634, "hse06_gap_between_levels_at_gamma_ev": 4.671, "failures": [], "structure_from_the_learned_potential": {"cubic_cell_side_angstrom": 10.713, "positions_angstrom": {"Al": [[6.662, 4.193, 4.738], [3.943, 1.916, 10.452]], "O": [[3.331, 8.84, 7.273], [0.345, 6.584, 8.834], [7.41, 4.347, 10.267], [3.806, 4.909, 6.209], [1.988, 0.473, 6.632], [2.062, 1.188, 3.65], [8.186, 0.484, 6.309], [4.98, 4.643, 8.6], [5.863, 9.818, 8.179], [1.181, 8.346, 4.082], [5.302, 2.829, 0.302], [9.262, 6.249, 6.446], [0.4, 3.351, 1.825], [0.512, 5.781, 3.807], [6.587, 2.809, 7.79], [3.345, 7.341, 5.085], [5.539, 5.728, 0.9], [2.609, 2.451, 0.742], [2.974, 7.923, 10.384], [5.886, 4.716, 3.192], [2.041, 10.258, 9.076], [8.253, 6.683, 9.185], [10.585, 2.306, 7.053], [7.909, 8.676, 7.082], [5.176, 9.668, 2.282], [4.484, 2.378, 2.806], [5.4, 3.034, 5.317], [3.468, 1.955, 8.673], [0.455, 1.474, 10.315], [5.759, 6.927, 8.41], [6.473, 5.489, 6.127], [9.309, 8.257, 4.83], [0.083, 10.382, 5.095], [7.114, 0.759, 1.509], [10.156, 0.068, 8.184], [8.146, 5.529, 4.029], [1.416, 3.573, 8.768], [8.464, 1.588, 9.594], [1.027, 6.03, 0.755], [5.61, 8.357, 10.676], [8.043, 3.039, 4.588], [7.977, 9.779, 10.347], [10.567, 7.892, 1.944], [3.048, 6.563, 8.32], [2.779, 2.696, 5.596], [6.618, 7.59, 3.257], [6.231, 0.568, 4.424], [8.012, 7.58, 0.962], [10.622, 8.658, 10.029], [0.67, 8.436, 6.831], [8.254, 9.894, 3.151], [0.418, 3.568, 4.683], [2.187, 10.362, 1.487], [3.232, 4.899, 0.17], [8.158, 3.0, 2.046], [4.411, 0.22, 10.318], [3.864, 9.995, 4.594], [1.195, 5.49, 6.428], [3.424, 7.761, 2.295], [10.166, 4.644, 10.026], [4.795, 0.855, 6.648], [2.887, 5.028, 3.012], [8.762, 4.071, 7.718], [10.265, 10.668, 1.528], [10.009, 1.577, 3.529], [5.84, 8.238, 5.649], [9.183, 5.41, 1.7]], "Zr": [[6.355, 10.22, 6.208], [7.065, 5.021, 8.475], [0.78, 1.674, 5.153], [9.653, 3.981, 3.212], [3.727, 9.41, 0.848], [10.223, 9.394, 3.175], [4.342, 6.343, 10.021], [4.397, 4.161, 1.847], [7.652, 7.036, 5.37], [7.306, 2.508, 0.295], [7.263, 5.972, 2.073], [1.272, 4.089, 0.106], [4.607, 3.185, 7.184], [7.042, 9.363, 1.527], [10.635, 4.813, 8.005], [1.105, 1.344, 1.809], [2.2, 9.402, 5.593], [7.048, 8.348, 9.198], [2.248, 4.564, 4.908], [1.233, 1.492, 8.436], [9.875, 10.5, 10.255], [4.231, 1.455, 4.445], [1.603, 6.86, 2.46], [8.49, 2.074, 7.663], [4.715, 8.289, 3.775], [1.654, 8.134, 8.806], [7.894, 1.305, 3.362], [9.618, 9.652, 6.634], [3.949, 10.581, 8.272], [0.114, 6.888, 5.453], [9.832, 6.662, 0.05], [4.349, 6.726, 6.814]]}}, "structure_relaxed_by_dft": {"cubic_cell_side_angstrom": 10.698, "positions_angstrom": {"Al": [[6.681, 4.188, 4.73], [3.94, 1.917, 10.447]], "O": [[3.343, 8.821, 7.273], [0.365, 6.55, 8.822], [7.377, 4.386, 10.335], [3.827, 4.913, 6.182], [2.033, 0.473, 6.661], [2.089, 1.15, 3.675], [8.186, 0.454, 6.299], [4.959, 4.614, 8.61], [5.845, 9.777, 8.174], [1.178, 8.339, 4.071], [5.294, 2.83, 0.317], [9.27, 6.209, 6.407], [0.375, 3.333, 1.832], [0.48, 5.786, 3.767], [6.583, 2.786, 7.821], [3.328, 7.349, 5.078], [5.477, 5.738, 0.909], [2.623, 2.444, 0.778], [2.89, 7.858, 10.421], [5.892, 4.702, 3.177], [2.04, 10.23, 9.089], [8.262, 6.641, 9.105], [10.596, 2.374, 7.036], [7.901, 8.63, 7.106], [5.141, 9.692, 2.276], [4.478, 2.399, 2.828], [5.434, 3.027, 5.321], [3.466, 1.956, 8.679], [0.486, 1.496, 10.308], [5.753, 6.895, 8.42], [6.489, 5.471, 6.123], [9.299, 8.279, 4.855], [0.142, 10.336, 5.17], [7.098, 0.774, 1.529], [10.148, 0.145, 8.152], [8.125, 5.528, 4.0], [1.443, 3.583, 8.759], [8.482, 1.623, 9.593], [0.982, 6.016, 0.75], [5.535, 8.357, 10.656], [8.088, 3.04, 4.589], [7.92, 9.816, 10.323], [10.526, 7.955, 1.937], [3.047, 6.559, 8.296], [2.795, 2.695, 5.602], [6.603, 7.6, 3.193], [6.25, 0.556, 4.423], [7.921, 7.558, 0.809], [10.532, 8.659, 9.942], [0.688, 8.399, 6.837], [8.241, 9.856, 3.114], [0.452, 3.527, 4.591], [2.159, 10.321, 1.508], [3.195, 4.879, 0.166], [8.195, 2.987, 2.056], [4.399, 0.225, 10.307], [3.895, 9.976, 4.632], [1.194, 5.458, 6.39], [3.411, 7.766, 2.294], [10.131, 4.615, 9.988], [4.812, 0.864, 6.646], [2.877, 5.059, 2.997], [8.731, 4.062, 7.714], [10.241, 10.666, 1.48], [10.037, 1.373, 3.554], [5.844, 8.204, 5.632], [9.162, 5.449, 1.68]], "Zr": [[6.351, 10.188, 6.215], [7.042, 4.993, 8.498], [0.805, 1.657, 5.168], [9.644, 4.052, 3.192], [3.705, 9.381, 0.822], [10.217, 9.465, 3.202], [4.296, 6.328, 10.005], [4.366, 4.161, 1.841], [7.657, 7.019, 5.364], [7.302, 2.507, 0.311], [7.219, 5.963, 2.026], [1.24, 4.069, 0.108], [4.603, 3.18, 7.176], [7.005, 9.363, 1.518], [10.618, 4.784, 7.974], [1.112, 1.329, 1.821], [2.203, 9.388, 5.592], [7.046, 8.302, 9.222], [2.266, 4.557, 4.884], [1.253, 1.512, 8.431], [9.826, 10.526, 10.225], [4.247, 1.444, 4.452], [1.566, 6.897, 2.423], [8.499, 2.068, 7.638], [4.706, 8.289, 3.755], [1.642, 8.119, 8.802], [7.913, 1.3, 3.376], [9.614, 9.608, 6.665], [3.945, 10.568, 8.254], [0.131, 6.879, 5.43], [9.797, 6.661, 0.006], [4.357, 6.736, 6.799]]}}, "run_times": ["melt and quench on the learned potential PET-MAD-S 1.6 (with VASP's single points, to correct its pressure), 6 runs (98 to 101 atoms): 3,954 to 9,248 s each on 4 vCPUs (AMD EPYC, Intel Xeon).", "r²SCAN+rVV10 relaxation in VASP, 6 runs (98 to 101 atoms): 296 to 1,331 s each on 16 vCPUs (AMD EPYC, Intel Xeon).", "r²SCAN response to a field in VASP, 4 runs (98 to 101 atoms): 1,624 to 3,110 s each on 16 vCPUs (AMD EPYC, Intel Xeon).", "r²SCAN+rVV10 force constants in VASP, 4 runs (98 to 101 atoms): 460 to 658 s each on 16 vCPUs (AMD EPYC, Intel Xeon).", "r²SCAN+rVV10 elastic constants in VASP, 6 runs (98 to 101 atoms): 687 to 1,087 s each on 16 vCPUs (AMD EPYC, Intel Xeon).", "HSE06 levels in VASP, 4 runs (98 to 101 atoms): 238 to 320 s each on 16 vCPUs (AMD EPYC, Intel Xeon).", "r²SCAN optical spectrum in VASP, 4 runs (98 to 101 atoms): 743 to 916 s each on 16 vCPUs (AMD EPYC, Intel Xeon)."]}